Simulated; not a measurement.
{"formula": "Na2HgPtI6", "space_group": "P1", "property": "orbital make-up of the electronic states", "method": {"name": "r²SCAN+rVV10, with Löwdin's projections of the states", "program": "our DFT code", "known_error": "In our tests on 61 crystals, our DFT code and VASP agreed within 0.05 eV on a centre and 1 point on a share nine times in ten, but another choice of orbitals often changes a share by 10 to 60% of itself, and typically moves a centre by 0.1 eV, or by 0.3 for an early metal's d and 0.7 for a metal's p."}, "notes": ["Our DFT code projects the states on free atoms' orbitals, made orthogonal by Löwdin's method, and our own script averages over energy, so counts and shares are approximate.", "A shell's centre is the mean energy of the middle 80% of its filled states, over all its element's atoms, and its marks are the means around their 10% and 90% points. Its count includes its share of the bonds, so a formally empty shell has one too.", "Energies are from the valence-band top, and states are counted down to −12 eV, or −17 for Hg 5d and I 5p. A shell may have gaps between its marks, so its centre is a mean and needn't be a level. Weight in a distant band can pull a mark far out, and the centre too.", "The shares of the highest filled and the lowest empty state are means over any states that are degenerate with them. Those within 0.3 eV can differ, since a flatter band nearby can outweigh that state.", "The rest of the states lies in shells that aren't named, such as most elements' outer s, or in no orbital, as between the atoms. Most metals' empty p shells aren't projected on, so their neighbours' counts and shares take in part of that weight.", "These states are calculated without spin–orbit coupling, which would split Hg 5d, I 5p and Pt 5d.", "The remaining notes are on the crystal's structure and ground state.", "In our tests on compounds of Rh, Ir, Pd, Pt or Au with oxygen or a halogen, the gap in r²SCAN+rVV10 was typically 30 to 50% narrower than HSE06's, which may itself be too wide.", "With spin–orbit coupling a gap in r²SCAN+rVV10 is usually too narrow, so it needn't be nearer the real one than the gap without."], "values": {"filled_shells": {"Hg 5d": {"electrons_per_atom": 9.9, "centre_eV": -6.62, "lower_mark_eV": -7.0, "upper_mark_eV": -6.1}, "Pt 5d": {"electrons_per_atom": 8.9, "centre_eV": -1.86, "lower_mark_eV": -4.0, "upper_mark_eV": -0.2}, "I 5p": {"electrons_per_atom": 5.4, "centre_eV": -1.94, "lower_mark_eV": -4.0, "upper_mark_eV": -0.4}}, "shares_within_0.3_eV_of_the_valence_band_top_percent": {"I 5p": 54, "Pt 5d": 41, "the rest": 5}, "shares_within_0.3_eV_of_the_conduction_band_bottom_percent": {"I 5p": 53, "Pt 5d": 25, "Hg 5d": 1, "the rest": 21}, "shares_of_the_highest_filled_state_percent": {"I 5p": 66, "Pt 5d": 31, "the rest": 3}, "shares_of_the_lowest_empty_state_percent": {"I 5p": 52, "Pt 5d": 17, "Hg 5d": 2, "the rest": 29}}, "structure": {"cell": {"a": 7.363, "b": 7.572, "c": 7.975, "alpha": 69.66, "beta": 65.15, "gamma": 66.32}, "sites": [["Na", "1a", 0, 0, 0], ["Na", "1a", 0.4481, 0.5193, 0.5205], ["Hg", "1a", 0.1652, 0.1766, 0.4437], ["Pt", "1a", 0.6498, 0.6725, 0.9659], ["I", "1a", 0.2914, 0.6, 0.1782], ["I", "1a", 0.3998, 0.0808, 0.6648], ["I", "1a", 0.583, 0.8894, 0.1943], ["I", "1a", 0.7315, 0.4236, 0.7632], ["I", "1a", 0.9136, 0.2977, 0.2367], ["I", "1a", 0.9928, 0.7731, 0.7375]], "relaxed_in": "r²SCAN+rVV10", "starting_structure": "a calculated one from the Alexandria database"}, "ground_state": {"method": "r²SCAN+rVV10", "program": "our DFT code", "energy_above_hull_meV_per_atom": 74, "magnetic_order": "none"}, "run_times": {"this_property": ["Our DFT code, r²SCAN+rVV10 single point with density of states (10 atoms, 4×4×4 k-mesh, 576-point k-mesh for the density of states): 3.3 min on 16 vCPUs (Intel Xeon)."]}}